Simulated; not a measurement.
{"formula": "C14H23NO2", "space_group": "P-1", "property": "orbital make-up of the electronic states", "method": {"name": "r²SCAN+rVV10, with Löwdin's projections of the states", "program": "our DFT code", "known_error": "In our tests on 61 crystals, our DFT code and VASP agreed within 0.05 eV on a centre and 1 point on a share nine times in ten, but another choice of orbitals often changes a share by 10 to 60% of itself, and typically moves a centre by 0.1 eV, or by 0.3 for an early metal's d and 0.7 for a metal's p."}, "notes": ["Our DFT code projects the states on free atoms' orbitals, made orthogonal by Löwdin's method, and our own script averages over energy, so counts and shares are approximate.", "A shell's centre is the mean energy of the middle 80% of its filled states, over all its element's atoms, and its marks are the means around their 10% and 90% points. Its count includes its share of the bonds, so a formally empty shell has one too.", "What a shell has below the lowest energy that is counted, as in the 2s bands of N, O and F, is left out, so its count can be short.", "Energies are from the valence-band top, and states are counted down to −12 eV. A shell may have gaps between its marks, so its centre is a mean and needn't be a level. Weight in a distant band can pull a mark far out, and the centre too.", "The shares of the highest filled and the lowest empty state are means over any states that are degenerate with them. Those within 0.3 eV can differ, since a flatter band nearby can outweigh that state.", "The rest of the states lies in shells that aren't named, such as most elements' outer s, or in no orbital, as between the atoms.", "The remaining notes are on the crystal's structure and ground state.", "In a crystal of molecules, the gap in r²SCAN+rVV10 was typically 35 to 45% narrower than by G₀W₀ in our tests."], "values": {"filled_shells": {"C 2p": {"electrons_per_atom": 2.9, "centre_eV": -4.26, "lower_mark_eV": -8.4, "upper_mark_eV": -1.2}, "H 1s": {"electrons_per_atom": 0.7, "centre_eV": -4.93, "lower_mark_eV": -9.5, "upper_mark_eV": -2.0}, "O 2p": {"electrons_per_atom": 4.7, "centre_eV": -2.41, "lower_mark_eV": -6.5, "upper_mark_eV": -0.1}, "N 2p": {"electrons_per_atom": 4.0, "centre_eV": -6.72, "lower_mark_eV": -8.9, "upper_mark_eV": -3.2}}, "shares_within_0.3_eV_of_the_valence_band_top_percent": {"O 2p": 72, "C 2p": 20, "N 2p": 3, "H 1s": 2, "the rest": 3}, "shares_within_0.3_eV_of_the_conduction_band_bottom_percent": {"C 2p": 88, "H 1s": 4, "the rest": 8}, "shares_of_the_highest_filled_state_percent": {"O 2p": 75, "C 2p": 17, "N 2p": 4, "H 1s": 3, "the rest": 2}, "shares_of_the_lowest_empty_state_percent": {"C 2p": 87, "H 1s": 4, "the rest": 8}}, "structure": {"cell": {"a": 5.627, "b": 7.442, "c": 16.952, "alpha": 95.83, "beta": 93.33, "gamma": 107.92}, "sites": [["C", "2i", -0.0021, 0.0323, 0.2917], ["C", "2i", 0.0599, 0.9685, 0.6212], ["C", "2i", 0.0923, 0.5512, 0.8209], ["C", "2i", 0.088, 0.5673, 0.3148], ["C", "2i", 0.1411, 0.5287, 0.6587], ["C", "2i", 0.1099, 0.5544, 0.2329], ["C", "2i", 0.1701, 0.0933, 0.8524], ["C", "2i", 0.1643, 0.1494, 0.4359], ["C", "2i", 0.2223, 0.0941, 0.7653], ["C", "2i", 0.3204, 0.6472, 0.7938], ["C", "2i", 0.3124, 0.6858, 0.3703], ["C", "2i", 0.343, 0.2218, 0.9962], ["C", "2i", 0.3434, 0.6358, 0.7125], ["C", "2i", 0.3942, 0.2167, 0.909], ["H", "2i", 0.0088, 0.1441, 0.8615], ["H", "2i", 0.0709, 0.559, 0.8843], ["H", "2i", 0.0479, 0.1781, 0.2764], ["H", "2i", 0.1107, 0.1149, 0.6066], ["H", "2i", 0.1154, 0.9467, 0.8671], ["H", "2i", 0.1243, 0.7047, 0.474], ["H", "2i", 0.1617, 0.9844, 0.2838], ["H", "2i", 0.1654, 0.5218, 0.5958], ["H", "2i", 0.1865, 0.2766, 0.0068], ["H", "2i", 0.2199, 0.9175, 0.612], ["H", "2i", 0.2705, 0.2405, 0.7507], ["H", "2i", 0.2522, 0.5295, 0.4661], ["H", "2i", 0.2937, 0.0795, 0.0149], ["H", "2i", 0.2876, 0.6275, 0.2114], ["H", "2i", 0.3551, 0.8366, 0.3638], ["H", "2i", 0.3869, 0.0473, 0.7565], ["H", "2i", 0.4785, 0.7315, 0.8354], ["H", "2i", 0.4503, 0.3619, 0.8928], ["H", "2i", 0.4353, 0.7593, 0.4933], ["H", "2i", 0.5064, 0.3135, 0.0347], ["H", "2i", 0.4769, 0.6441, 0.3567], ["H", "2i", 0.5176, 0.7121, 0.6901], ["H", "2i", 0.4457, 0.8357, 0.0998], ["O", "2i", 0.1457, 0.2879, 0.4831], ["O", "2i", 0.3622, 0.1051, 0.4341], ["N", "2i", 0.2789, 0.6686, 0.4552]], "relaxed_in": "r²SCAN+rVV10", "starting_structure": "a measured one from the Crystallography Open Database"}, "ground_state": {"method": "r²SCAN+rVV10", "program": "our DFT code", "energy_above_hull_meV_per_atom": 84, "magnetic_order": "none"}, "notes_on_the_results": {"notes": ["The remaining notes are on the crystal's structure and ground state.", "Its volume ends 7% smaller than in the measured structure from which it began. The calculation leaves out thermal and zero-point expansion."]}, "run_times": {"this_property": ["Our DFT code, r²SCAN+rVV10 single point with density of states (80 atoms, 60 k-points, 352-point k-mesh for the density of states): 7.2 min on 16 vCPUs (Intel Xeon)."]}}